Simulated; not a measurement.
{"formula": "BaPtGa4", "space_group": "Cmcm", "property": "orbital make-up of the electronic states", "method": {"name": "r²SCAN, with Löwdin's projections of the states", "program": "our DFT code", "known_error": "In our tests on 61 crystals, our DFT code and VASP agreed within 0.05 eV on a centre and 1 point on a share nine times in ten, but another choice of orbitals often changes a share by 10 to 60% of itself, and typically moves a centre by 0.1 eV, or by 0.3 for an early metal's d and 0.7 for a metal's p."}, "notes": ["Our DFT code projects the states on free atoms' orbitals, made orthogonal by Löwdin's method, and our own script averages over energy, so counts and shares are approximate.", "A shell's centre is the mean energy of the middle 80% of its filled states, over all its element's atoms, and its marks are the means around their 10% and 90% points. Its count includes its share of the bonds, so a formally empty shell has one too.", "Energies are from the Fermi level, and states are counted down to −12 eV, or −17 for Ba 5p, Ga 4s and Ga 4p. A shell may have gaps between its marks, so its centre is a mean and needn't be a level. Weight in a distant band can pull a mark far out, and the centre too.", "Densities of states are of both spins, and are converged to about 5%, except beside narrow peaks and in dips. Those at the Fermi level are averaged over about 0.1 eV, so beside a steep edge they take in its tail.", "The rest of the states lies in shells that aren't named, such as most elements' outer s, or in no orbital, as between the atoms. Most metals' empty p shells aren't projected on, so their neighbours' counts and shares take in part of that weight.", "The empty d shell of Ba is projected on for the shares, and not for the counts.", "The d shell of Ba is wide enough to take in part of the neighbours' states, so its weight at the Fermi level can be too high.", "These states are calculated without spin–orbit coupling, which would split Ba 5p and Pt 5d."], "structure": {"cell": {"a": 4.417, "b": 16.788, "c": 6.863}, "sites": [["Ba", "4c", 0, 0.3824, 0.25], ["Pt", "4c", 0, 0.7192, 0.25], ["Ga", "4a", 0, 0, 0], ["Ga", "4c", 0, 0.5718, 0.25], ["Ga", "8f", 0, 0.1903, 0.0553]], "relaxed_in": "r²SCAN", "starting_structure": "a calculated one from the Alexandria database"}, "values": {"filled_shells": {"Ba 5p": {"electrons_per_atom": 5.9, "centre_eV": -13.12, "lower_mark_eV": -13.3, "upper_mark_eV": -10.9}, "Pt 5d": {"electrons_per_atom": 8.9, "centre_eV": -3.83, "lower_mark_eV": -5.7, "upper_mark_eV": -2.2}, "Ga 4s": {"electrons_per_atom": 1.3, "centre_eV": -5.81, "lower_mark_eV": -8.8, "upper_mark_eV": -1.9}, "Ga 4p": {"electrons_per_atom": 2.1, "centre_eV": -2.99, "lower_mark_eV": -8.6, "upper_mark_eV": -0.4}}, "states_at_the_fermi_level_per_eV_per_atom": 0.33, "mean_states_per_eV_per_atom_in_ranges_from_the_fermi_level": {"−1.5 to 0 eV": 0.49, "−0.3 to 0 eV": 0.39, "0 to 0.3 eV": 0.31, "0 to 1.5 eV": 0.34}, "shares_at_the_fermi_level_percent": {"Ga 4p": 58, "Ba 5d": 18, "Ga 4s": 11, "Pt 5d": 9, "the rest": 5}, "states_at_the_fermi_level_per_eV_per_atom_of_its_element": {"Ba 5d": 0.35, "Pt 5d": 0.18, "Ga 4s": 0.052, "Ga 4p": 0.28}}, "ground_state": {"method": "r²SCAN", "program": "our DFT code", "energy_above_hull_meV_per_atom": 116, "magnetic_order": "none"}, "notes_on_the_results": {"notes": ["Within 1.5 eV of the Fermi level the density of states, per eV and atom and averaged over about 0.1 eV, is highest (0.67) at −0.90 eV. It stays above half of that from −2.33 to −0.03 eV, which reaches beyond those 1.5 eV. Within 1.5 eV of the Fermi level it is lowest (0.30) at +0.10 eV."]}, "run_times": {"this_property": ["Our DFT code, r²SCAN single point with density of states, 2 runs (12 atoms, 320 k-points, 2,250-point k-mesh for the density of states): 62 to 71 s each on 16 vCPUs (Intel Xeon).", "Of these, the runs added for the analysis of the shells (methods run: r²SCAN) used 17 vCPU-minutes.", "Of these, the runs added for the analysis of the Fermi level (methods run: r²SCAN) used 19 vCPU-minutes.", "A calculation may also rest on runs that weren't added for it."]}}